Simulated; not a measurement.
{"formula": "Sc2AuSe", "space_group": "R-3m", "property": "orbital make-up of the electronic states", "method": {"name": "r²SCAN, with Löwdin's projections of the states", "program": "our DFT code", "known_error": "In our tests on 61 crystals, our DFT code and VASP agreed within 0.05 eV on a centre and 1 point on a share nine times in ten, but another choice of orbitals often changes a share by 10 to 60% of itself, and typically moves a centre by 0.1 eV, or by 0.3 for an early metal's d and 0.7 for a metal's p."}, "notes": ["Our DFT code projects the states on free atoms' orbitals, made orthogonal by Löwdin's method, and our own script averages over energy, so counts and shares are approximate.", "A shell's centre is the mean energy of the middle 80% of its filled states, over all its element's atoms, and its marks are the means around their 10% and 90% points. Its count includes its share of the bonds, so a formally empty shell has one too.", "Energies are from the Fermi level, and states are counted down to −12 eV, or −17 for Sc 3d and Se 4p. A shell may have gaps between its marks, so its centre is a mean and needn't be a level. Weight in a distant band can pull a mark far out, and the centre too.", "Densities of states are of both spins, and are converged to about 5%, except beside narrow peaks and in dips. Those at the Fermi level are averaged over about 0.1 eV, so beside a steep edge they take in its tail.", "The rest of the states lies in shells that aren't named, such as most elements' outer s, or in no orbital, as between the atoms. Most metals' empty p shells aren't projected on, so their neighbours' counts and shares take in part of that weight.", "The d shell of Sc is wide enough to take in part of the neighbours' states, so its weight in the filled states and at the Fermi level can be too high.", "These states are calculated without spin–orbit coupling, which would split Au 5d and Se 4p."], "values": {"filled_shells": {"Sc 3d": {"electrons_per_atom": 1.9, "centre_eV": -2.49, "lower_mark_eV": -6.2, "upper_mark_eV": -0.2}, "Au 5d": {"electrons_per_atom": 9.6, "centre_eV": -5.12, "lower_mark_eV": -5.6, "upper_mark_eV": -4.3}, "Se 4p": {"electrons_per_atom": 4.8, "centre_eV": -4.58, "lower_mark_eV": -6.1, "upper_mark_eV": -3.3}}, "states_at_the_fermi_level_per_eV_per_atom": 0.48, "mean_states_per_eV_per_atom_in_ranges_from_the_fermi_level": {"−1.5 to 0 eV": 0.49, "−0.3 to 0 eV": 0.54, "0 to 0.3 eV": 0.37, "0 to 1.5 eV": 0.69}, "shares_at_the_fermi_level_percent": {"Sc 3d": 73, "Se 4p": 4, "Au 5d": 2, "the rest": 21}, "states_at_the_fermi_level_per_eV_per_atom_of_its_element": {"Sc 3d": 0.69, "Au 5d": 0.045, "Se 4p": 0.071}}, "structure": {"cell": {"a": 3.727, "c": 20.974}, "sites": [["Sc", "6c", 0, 0, 0.2486], ["Au", "3a", 0, 0, 0], ["Se", "3b", 0, 0, 0.5]], "relaxed_in": "r²SCAN", "starting_structure": "a calculated one from the Alexandria database"}, "ground_state": {"method": "r²SCAN", "program": "our DFT code", "energy_above_hull_meV_per_atom": 82, "magnetic_order": "none"}, "notes_on_the_results": {"notes": ["Within 1.5 eV of the Fermi level the density of states, per eV and atom and averaged over about 0.1 eV, is highest (1.23) at the upper end of that range. Within 1.5 eV of the Fermi level it is lowest (0.066) at the lower end of that range."]}, "run_times": {"this_property": ["Our DFT code, r²SCAN single point with density of states (4 atoms, 11×11×11 k-mesh, 21×21×21 k-mesh for the density of states): 18 s on 16 vCPUs (Intel Xeon)."]}}